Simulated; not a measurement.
{"formula": "Sr3TiMo2O9", "space_group": "C2", "property": "Bader charges", "method": {"name": "r²SCAN+U (U = 1.4 eV on Ti and 2.7 eV on Mo), with Bader's analysis of the density", "program": "our DFT code", "known_error": "In our tests on over 100 crystals, our DFT code's and VASP's mean charges of an element differed by 0.01 e in the median, and by about 0.3 e at most, in perchlorates, where our DFT code's match a calculation with all the electrons."}, "notes": ["A Bader charge is not an oxidation state: in a salt it's usually smaller, and in an alloy it also counts how the atoms share the space.", "Our own script averages the atoms' charges, and gives any maximum of the density on a bond between two like atoms of a non-metal or metalloid to those atoms.", "The remaining notes are on the crystal's structure and ground state.", "The gap in r²SCAN+U may be too narrow, but a U on Mo or W can also open a gap in a crystal that is really a metal.", "r²SCAN+U can choose the wrong magnetic order, or give one to a crystal that really has none.", "With a U, an order of the d orbitals can distort a crystal far more than it really does."], "values": {"mean_charges_e": {"Sr": 1.64, "Ti": 2.36, "Mo": 2.35, "O": -1.33}, "mean_basin_volumes_Å3": {"Sr": 16.1, "Ti": 6.7, "Mo": 9.9, "O": 12.7}}, "structure": {"cell": {"a": 9.69, "b": 5.657, "c": 6.905, "beta": 90.84}, "sites": [["Sr", "2a", 0, 0, 0], ["Sr", "4c", 0.1676, 0.4997, 0.6628], ["Ti", "2b", 0, 0.0013, 0.5], ["Mo", "4c", 0.1659, 0.4995, 0.1687], ["O", "2a", 0, 0.5075, 0], ["O", "4c", 0.0793, 0.2364, 0.336], ["O", "4c", 0.0807, 0.746, 0.3377], ["O", "4c", 0.1675, 0.9919, 0.6615], ["O", "4c", 0.2479, 0.2588, 0.9975]], "relaxed_in": "r²SCAN+U (U = 1.4 eV on Ti and 2.7 eV on Mo)", "starting_structure": "a guess, made by putting other elements into another crystal's structure, and relaxing or resizing it with learned potentials"}, "ground_state": {"method": "r²SCAN+U", "program": "our DFT code", "energy_above_hull_meV_per_atom": 9, "magnetic_order": "antiferromagnetic"}, "notes_on_the_results": {"notes": ["The remaining notes are on the crystal's structure and ground state.", "The crystal's relaxation began in space group P-3m1 with 15 atoms in the primitive cell, and didn't keep that symmetry."]}, "run_times": {"this_property": ["Our DFT code, r²SCAN+U single point with Bader charges (30 atoms, 108 k-points, spin-polarised): 1.9 min on 16 vCPUs (AMD EPYC)."]}}